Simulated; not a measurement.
{"formula": "SrPd4Si", "space_group": "Pmma", "property": "optical response and colour of a metal", "method": {"name": "r²SCAN", "program": "dft", "known_error": "In our tests on 21 metals, its reflectance near 633 nm missed the measured one by 4 percentage points in the median, but by 19 to 28 in copper, TiN and AuAl₂, and in an earlier test by 38 in VN."}, "notes": ["The spectrum is that of independent particles, without local fields or spin–orbit coupling. The free electrons' damping isn't calculated, but taken as 0.1 eV. The transitions between bands are smeared by 0.1 eV, and their lifetimes, which would smooth peaks and dips, are left out.", "A reflectance is a flat surface's at normal incidence, and the colour is that of its mirror reflection in daylight. They and ε are means over polarisations. The film is free-standing and has that mean ε, and the sunlight is AM1.5G. The sphere is far smaller than the wavelength, and a value for a range is a mean over photon energy.", "The lowest plasmon is taken as the first energy at which ε₁ rises through zero with an ε₂ under 2, or under 5 if that zero is sharp."], "structure": {"cell": {"a": 7.884, "b": 3.834, "c": 7.151}, "sites": [["Sr", "2e", 0.25, 0, 0.3755], ["Pd", "2a", 0, 0, 0], ["Pd", "2f", 0.25, 0.5, 0.0442], ["Pd", "4j", 0.0697, 0.5, 0.7096], ["Si", "2e", 0.25, 0, 0.8125]], "relaxed_in": "r²SCAN", "starting_structure": "a calculated one from the Alexandria database"}, "values": {"unscreened_plasma_energy_of_free_electrons_eV": 3.56, "least_unscreened_plasma_energy_over_polarisations_eV": 2.46, "polarisation_of_plasmon_and_onset": "along b", "lowest_plasmon_eV": null, "interband_onset_eV": null, "reflectance_percent": {"450 nm": 52, "550 nm": 57, "633 nm": 58, "650 nm": 59}, "permittivity_at_633_nm": {"ε1": -4.7, "ε2": 19}, "interband_ε2": {"0.5 eV": 36, "0.75 eV": 38, "1 eV": 39, "1.25 eV": 32, "1.5 eV": 28, "2 eV": 19, "3 eV": 11, "5 eV": 4.0}, "plasmonic_quality_−ε1/ε2_at_633_nm": 0.25, "colour_CIELAB": {"L*": 80, "a*": -1, "b*": 5, "C*": 5}, "sunlight_absorbed_by_an_opaque_piece_percent": 41, "daylight_through_a_10_nm_film_percent": 26, "width_of_hyperbolic_range_eV": 0.0, "absorption_of_a_small_sphere_in_water_um2_per_um3": {"400 to 700 nm": 19, "700 to 1350 nm": 4.8}, "mean_interband_ε2_from_800_to_2500_nm": 35}, "ground_state": {"method": "r²SCAN", "program": "dft", "energy_above_hull_meV_per_atom": 112, "magnetic_order": "none"}, "notes_on_the_results": {"notes": ["The free electrons' plasma energy is 3.56 eV (3.7 along a, 4.3 along b and 2.5 along c). The plasmon is given for light polarised along b, where the crystal conducts best. That polarisation's ε₁ first rises through zero at 6.22 eV, but with an ε₂ of 3.1 that is too damped to count as a plasmon. With such a loss a zero counts only if its width is under a fifth of its energy, and this one's width is 3.65 eV. That polarisation has no plasmon up to 24 eV.", "Up to 8 eV, the mean ε₂ of the transitions between bands has a local peak of 42 at 0.9 eV. For light polarised along b, the ε₂ of the transitions between bands is already over 1 at 0.3 eV, the lowest energy that is looked at, so no onset is given.", "At 633 nm, depending on the polarisation, it reflects 61% along a, 57% along b and 58% along c, a contrast of 4 points.", "The absorption of a small sphere of it in water has no strong, clear peak between 0.5 and 5 eV, but rises to 89 μm² per μm³ by 5 eV. The sphere's plasmon needs ε₁ near −3.5 and a small ε₂.", "From 0.38 eV to 1.44 eV, ε₁ is negative for one polarisation and positive for another, and that is the widest of several such stretches. But to count as hyperbolic it has to be larger in size than ε₂ in both, and no such range is 0.05 eV wide. Within that stretch it comes nearest at 0.59 eV, where ε is −8.4 + 53i along a, −18 + 36i along b and 16 + 31i along c.", "The remaining notes are on the crystal's structure and ground state.", "Another structure of this formula, one from OQMD in space group Pnma, lies 84 meV per atom below the crystal."]}, "run_times": {"this_property": ["r²SCAN single point with independent-particle optics (12 atoms, 300 k-points, 150-point k-mesh for the optics, 202 bands, k·p interpolation between the k-points): 3.1 min on 4 vCPUs (Intel Xeon)."]}}